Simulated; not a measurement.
{"formula": "CdFe2O4", "space_group": "Fd-3m", "property": "magnetic order and moments", "units": {"net spin moment": "μB per formula unit", "spin moment of Fe": "μB"}, "notes": ["An atom's calculated moment is the spin within a sphere whose radius is about 0.4 of its shortest bond. That isn't what is measured: in an ionic crystal it leaves out part of the ion's spin, a tenth in one test. So no difference from a measured moment is worked out.", "A ground state's magnetic order is among collinear orders.", "A ground state's net spin moment is of the spins alone.", "A ground state's spin moment of Fe is of the spin within an atomic sphere.", "A hybrid's magnetic order is among a few collinear orders from r²SCAN's search.", "The starting structure is a calculated one from the Materials Project, with 14 atoms in the primitive cell.", "The ground states with a U are in r²SCAN+U (U = 2.5 eV on Fe) and PBE+U (U = 3.5 eV on Fe).", "Each ground state has the lowest of a few collinear magnetic orders, which needn't be the real crystal's.", "A method without structure_from relaxed the crystal itself. Its time sums all of its runs on this crystal, with any search of magnetic orders. A method with structure_from starts from that ground state, whose runs its time leaves out, and so does one with relaxed_again_from, which then relaxes the crystal by its own method. Runs on elements and free atoms, which many crystals share, are mostly left out too. Machines differ, so like runs' times can differ severalfold. K-points are counted before symmetry."], "calculated": {"GGAs": [{"method": "AM05", "program": "VASP 6.6.1", "qualified_as": {"magnetic order": "undecided", "net spin moment": "in its own antiferromagnetic order"}, "values": {"magnetic order": "antiferromagnetic", "net spin moment": 0.0, "spin moment of Fe": 3.5}}, {"method": "BLYP", "program": "our DFT code", "qualified_as": {"net spin moment": "in its own antiferromagnetic order"}, "values": {"magnetic order": "antiferromagnetic", "net spin moment": 0.0, "spin moment of Fe": 3.61}, "vCPU_hours": 1.4, "longest_run": "Our DFT code, BLYP single point with band energies (28 atoms, 256 k-points, bands at 61 k-points, spin-polarised): 80 s on 16 vCPUs (AMD EPYC)"}, {"method": "PBE", "program": "VASP 6.6.1", "qualified_as": {"net spin moment": "in its own antiferromagnetic order"}, "values": {"magnetic order": "antiferromagnetic", "net spin moment": 0.0, "spin moment of Fe": 3.63}}, {"method": "PBE", "program": "our DFT code", "qualified_as": {"net spin moment": "in its own antiferromagnetic order"}, "values": {"magnetic order": "antiferromagnetic", "net spin moment": 0.0, "spin moment of Fe": 3.62}, "vCPU_hours": 0.92, "longest_run": "Our DFT code, PBE single point with band energies (28 atoms, 108 k-points, bands at 62 k-points, spin-polarised): 71 s on 16 vCPUs (Intel Xeon)"}, {"method": "PBEsol", "program": "our DFT code", "notes": ["The ground state's runs didn't search the filling of the open d or f shell, so a state of lower energy, perhaps with a gap, may have been missed."], "values": {"magnetic order": "ferromagnetic", "net spin moment": 2.0, "spin moment of Fe": 0.87}, "vCPU_hours": 1.3, "longest_run": "Our DFT code, PBEsol relaxation (28 atoms, 150 k-points, spin-polarised, 7 steps): 5.9 min on 4 vCPUs (Intel Xeon)"}, {"method": "revPBE", "program": "our DFT code", "qualified_as": {"net spin moment": "in its own antiferromagnetic order"}, "values": {"magnetic order": "antiferromagnetic", "net spin moment": 0.0, "spin moment of Fe": 3.69}, "vCPU_hours": 1.1, "longest_run": "Our DFT code, revPBE single point with band energies (28 atoms, 108 k-points, bands at 62 k-points, spin-polarised): 57 s on 16 vCPUs (Intel Xeon)"}, {"method": "RPBE", "program": "our DFT code", "qualified_as": {"net spin moment": "in its own antiferromagnetic order"}, "values": {"magnetic order": "antiferromagnetic", "net spin moment": 0.0, "spin moment of Fe": 3.71}, "vCPU_hours": 0.76, "longest_run": "Our DFT code, RPBE single point with band energies (28 atoms, 108 k-points, bands at 62 k-points, spin-polarised): 47 s on 16 vCPUs (Intel Xeon)"}], "GGAs with dispersion forces": [{"method": "BEEF-vdW", "program": "VASP 6.6.1", "qualified_as": {"net spin moment": "in its own antiferromagnetic order"}, "values": {"magnetic order": "antiferromagnetic", "net spin moment": 0.0, "spin moment of Fe": 3.73}}, {"method": "optB86b-vdW", "program": "VASP 6.6.1", "qualified_as": {"net spin moment": "in its own antiferromagnetic order"}, "values": {"magnetic order": "antiferromagnetic", "net spin moment": 0.0, "spin moment of Fe": 3.58}}, {"method": "PBE+D3", "program": "our DFT code", "qualified_as": {"net spin moment": "in its own antiferromagnetic order"}, "values": {"magnetic order": "antiferromagnetic", "net spin moment": 0.0, "spin moment of Fe": 3.6}, "vCPU_hours": 1.1, "longest_run": "Our DFT code, PBE+D3 single point with band energies (28 atoms, 108 k-points, bands at 62 k-points, spin-polarised): 40 s on 16 vCPUs (Intel Xeon)"}, {"method": "rev-vdW-DF2", "program": "VASP 6.6.1", "qualified_as": {"net spin moment": "in its own antiferromagnetic order"}, "values": {"magnetic order": "antiferromagnetic", "net spin moment": 0.0, "spin moment of Fe": 3.56}}, {"method": "revPBE+D3", "program": "our DFT code", "qualified_as": {"net spin moment": "in its own antiferromagnetic order"}, "values": {"magnetic order": "antiferromagnetic", "net spin moment": 0.0, "spin moment of Fe": 3.65}, "vCPU_hours": 1.2, "longest_run": "Our DFT code, revPBE+D3 single point with band energies (28 atoms, 108 k-points, bands at 62 k-points, spin-polarised): 61 s on 16 vCPUs (Intel Xeon)"}, {"method": "vdW-DF-cx", "program": "VASP 6.6.1", "qualified_as": {"net spin moment": "in its own antiferromagnetic order"}, "values": {"magnetic order": "antiferromagnetic", "net spin moment": 0.0, "spin moment of Fe": 3.57}}], "meta-GGAs": [{"method": "LAK", "program": "VASP 6.6.1", "qualified_as": {"net spin moment": "in its own antiferromagnetic order"}, "values": {"magnetic order": "antiferromagnetic", "net spin moment": 0.0, "spin moment of Fe": 3.99}}, {"method": "r²SCAN", "program": "our DFT code", "qualified_as": {"net spin moment": "in its own antiferromagnetic order"}, "values": {"magnetic order": "antiferromagnetic", "net spin moment": 0.0, "spin moment of Fe": 3.91}, "vCPU_hours": 0.79, "longest_run": "Our DFT code, r²SCAN single point with band energies (28 atoms, 108 k-points, bands at 43 k-points, spin-polarised): 38 s on 16 vCPUs (Intel Xeon)"}, {"method": "r²SCAN", "program": "VASP 6.6.1", "qualified_as": {"net spin moment": "in its own antiferromagnetic order"}, "values": {"magnetic order": "antiferromagnetic", "net spin moment": 0.0, "spin moment of Fe": 3.91}}, {"method": "r²SCAN", "program": "ABINIT 10.8.3", "qualified_as": {"net spin moment": "in its own antiferromagnetic order"}, "values": {"magnetic order": "antiferromagnetic", "net spin moment": 0.0, "spin moment of Fe": 3.9}}, {"method": "r²SCAN+D3", "program": "our DFT code", "qualified_as": {"net spin moment": "in its own antiferromagnetic order"}, "values": {"magnetic order": "antiferromagnetic", "net spin moment": 0.0, "spin moment of Fe": 3.9}, "vCPU_hours": 0.72, "longest_run": "Our DFT code, r²SCAN+D3 single point with band energies (28 atoms, 108 k-points, bands at 41 k-points, spin-polarised): 37 s on 16 vCPUs (Intel Xeon)"}, {"method": "r²SCAN+D4", "program": "our DFT code", "qualified_as": {"net spin moment": "in its own antiferromagnetic order"}, "values": {"magnetic order": "antiferromagnetic", "net spin moment": 0.0, "spin moment of Fe": 3.9}, "vCPU_hours": 1.0, "longest_run": "Our DFT code, r²SCAN+D4 single point with band energies (28 atoms, 108 k-points, bands at 43 k-points, spin-polarised): 89 s on 16 vCPUs (Intel Xeon)"}, {"method": "r²SCAN+rVV10", "program": "our DFT code", "qualified_as": {"net spin moment": "in its own antiferromagnetic order"}, "values": {"magnetic order": "antiferromagnetic", "net spin moment": 0.0, "spin moment of Fe": 3.9}, "vCPU_hours": 0.88, "longest_run": "Our DFT code, r²SCAN+rVV10 single point with band energies (28 atoms, 108 k-points, bands at 43 k-points, spin-polarised): 40 s on 16 vCPUs (AMD EPYC)"}], "functionals with a Hubbard U": [{"method": "PBE+U", "program": "our DFT code", "qualified_as": {"net spin moment": "in its own antiferromagnetic order"}, "values": {"magnetic order": "antiferromagnetic", "net spin moment": 0.0, "spin moment of Fe": 3.92}, "vCPU_hours": 0.65, "longest_run": "Our DFT code, PBE+U single point (28 atoms, 108 k-points, spin-polarised): 49 s on 4 vCPUs (Intel Xeon)"}, {"method": "r²SCAN+U", "program": "our DFT code", "qualified_as": {"net spin moment": "in its own antiferromagnetic order"}, "values": {"magnetic order": "antiferromagnetic", "net spin moment": 0.0, "spin moment of Fe": 4.02}, "vCPU_hours": 0.81, "longest_run": "Our DFT code, r²SCAN+U single point with band energies (28 atoms, 108 k-points, bands at 31 k-points, spin-polarised): 53 s on 16 vCPUs (AMD EPYC)"}, {"method": "PBEsol with its own U and V", "program": "our DFT code", "structure_from": "r²SCAN+U", "calculation": "linear response for U and V", "magnetic_order_of_its_ground_state": "antiferromagnetic", "values": {"spin moment of Fe": 3.95}, "vCPU_hours": 6.2, "longest_run": "Our DFT code, PBEsol+U+V self-consistent Hubbard parameters by DFPT with ground states and bands (28 atoms, 2×2×2 k-mesh, 2-point q-mesh, spin-polarised): 6.2 min on 60 vCPUs (AMD EPYC)"}, {"method": "r²SCAN with its own U and V", "program": "our DFT code", "structure_from": "r²SCAN+U", "calculation": "linear response for U and V in r²SCAN", "magnetic_order_of_its_ground_state": "antiferromagnetic", "values": {"spin moment of Fe": 4.06}, "vCPU_hours": 26, "longest_run": "Our DFT code, r²SCAN+U+V self-consistent Hubbard parameters by finite-difference linear response in the cell and a supercell, with ground states and bands (224 atoms, 1 k-point, spin-polarised): 26 min on 60 vCPUs (AMD EPYC)"}], "hybrid functionals": [{"method": "B3LYP", "program": "our DFT code", "qualified_as": {"net spin moment": "in its own antiferromagnetic order"}, "values": {"magnetic order": "antiferromagnetic", "net spin moment": 0.0, "spin moment of Fe": 4.0}, "vCPU_hours": 4.9, "longest_run": "Our DFT code, B3LYP single point (28 atoms, 32 k-points, spin-polarised): 2.5 min on 32 vCPUs (AMD EPYC)"}, {"method": "HSE06", "program": "our DFT code", "qualified_as": {"net spin moment": "in its own antiferromagnetic order"}, "values": {"magnetic order": "antiferromagnetic", "net spin moment": 0.0, "spin moment of Fe": 4.06}, "vCPU_hours": 4.4, "longest_run": "Our DFT code, HSE06 single point (28 atoms, 32 k-points, spin-polarised): 2.0 min on 32 vCPUs (AMD EPYC)"}, {"method": "HSE06+D3", "program": "our DFT code", "qualified_as": {"net spin moment": "in its own antiferromagnetic order"}, "values": {"magnetic order": "antiferromagnetic", "net spin moment": 0.0, "spin moment of Fe": 4.05}, "vCPU_hours": 4.8, "longest_run": "Our DFT code, HSE06+D3 relaxation (14 atoms, 4×4×4 k-mesh, spin-polarised, 4 steps): 2.2 min on 16 vCPUs (Intel Xeon)"}, {"method": "HSEsol", "program": "our DFT code", "qualified_as": {"net spin moment": "in its own antiferromagnetic order"}, "values": {"magnetic order": "antiferromagnetic", "net spin moment": 0.0, "spin moment of Fe": 4.03}, "vCPU_hours": 13, "longest_run": "Our DFT code, HSEsol single point with band energies (28 atoms, 32 k-points, bands at 2 k-points, spin-polarised): 7.1 min on 16 vCPUs (Intel Xeon)"}, {"method": "PBE0", "program": "our DFT code", "qualified_as": {"net spin moment": "in its own antiferromagnetic order"}, "values": {"magnetic order": "antiferromagnetic", "net spin moment": 0.0, "spin moment of Fe": 4.06}, "vCPU_hours": 4.4, "longest_run": "Our DFT code, PBE0 single point (28 atoms, 32 k-points, spin-polarised): 2.0 min on 32 vCPUs (AMD EPYC)"}, {"method": "r²SCANh", "program": "our DFT code", "qualified_as": {"net spin moment": "in its own antiferromagnetic order"}, "values": {"magnetic order": "antiferromagnetic", "net spin moment": 0.0, "spin moment of Fe": 4.02}, "vCPU_hours": 5.7, "longest_run": "Our DFT code, r²SCANh single point (28 atoms, 32 k-points, spin-polarised): 4.4 min on 32 vCPUs (AMD EPYC)"}]}, "without_a_value": [{"methods": ["SCAN in VASP"], "why": "Our set-up doesn't run it."}, {"methods": ["r²SCAN-L in VASP"], "why": "Our set-up doesn't run it."}, {"methods": ["OFR2 in VASP"], "why": "Our set-up doesn't run it."}]}